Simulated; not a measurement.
{"material": "amorphous SiO₂/largely crystalline HfO₂ with an oxide layer of 75% Eu and 25% Pr", "family": "dipole layers between amorphous silica and largely crystalline hafnia", "design": {"dopant": "Eu", "codopant": "Pr", "share": 25}, "added_cations_1e14_per_cm2": {"Eu": 5.44, "Pr": 1.81}, "method": "Learned potentials made this structure. NEP89 quenched the two films, and PET-MAD relaxed them, and then, with every mass set to 25 u, melted the middle of the stack at 5000 K, held it at 3200 K for 4.5 ps, cooled it to 1400 K in 9 ps and then to 100 K, and relaxed it. r²SCAN in VASP at 420 eV (PAW, Γ point, dipole correction) then relaxed it for up to 12 steps, towards 0.12 eV/Å. Atoms tagged 0 stayed where the potentials put them, and those tagged 2 moved as one body. A threshold shift is the vacuum step of a blank, which is the same stack with a layer of HfO₂, less this stack's. The learned potential is poor for open 4f shells, so it melted Y in place of Eu, and only the DFT relaxation tells the two apart. There Eu is trivalent, with its 4f electrons held in the core, so their levels are left out of the gap. The learned potential is poor for open 4f shells, so it melted La in place of Pr, and only the DFT relaxation tells the two apart. There Pr is trivalent, with its 4f electrons held in the core, so their levels are left out of the gap. Our DFT code has no PAW file of Eu, Gd or Yb with 4f in the core, so VASP calculated these cells. The undoped ones are our DFT code's.", "check_against_measurements": "This method missed its check: for six elements, differences between mean shifts were 0.32 V off, where 0.25 was allowed and predicting no change gives 0.44. That supports a large change's direction, and not its size. The other quantities are unchecked. No measured shift was compared for Eu. No measured shift was compared for Pr.", "limits": "There is no silicon channel, gate metal or fixed charge, and the layer was put at the interface by hand. The potentials have no explicit long-range electrostatics. PET-MAD's energies favour large dipoles more than r²SCAN's do, so it probably exaggerates differences between layers. The slab's free faces can set its gap. The melt's height is fixed by an assumed volume for each oxide, which the added thickness mostly repeats.", "note": "This is one small glass. Its step scatters from glass to glass by 0.6 to 1.2 V, depending on the layer, so only the mean of many is a prediction. A state's shares are of its weight inside VASP's PAW spheres, and another division would give other shares.", "caution": "Some of these results are doubtful; see the notes after them.", "zero_of_the_shifts": "The blank only adds HfO₂ to HfO₂, which should shift nothing, yet its vacuum step lies 0.26 ± 0.05 V from that of the stack with no layer, for an unknown cause. So the zero of these shifts is unsure by about that much, and those from the blank were mostly more negative than the measured ones.", "threshold_shift_of_all_cells_V": {"mean": -0.383, "standard_error": 0.066, "cells": 128, "mean_from_the_stack_with_no_layer": -0.118}, "r2SCAN": {"vacuum_step_hafnia_less_silica_eV": -1.74, "slab_gap_eV": 3.775, "highest_filled_state_shares": {"O": 0.99, "Si": 0.01, "Hf": 0.0, "Eu": 0.0, "Pr": 0.0}, "lowest_empty_state_shares": {"O": 0.14, "Si": 0.0, "Hf": 0.86, "Eu": 0.0, "Pr": 0.0}, "threshold_shift_V": 0.973, "largest_force_left_eV_per_angstrom": 0.091, "dopants": {"Eu": {"effective_coordination_number": 5.44, "oxygen_bond_angstrom": 2.294, "share_of_its_oxygens_on_Si": 0.53, "share_of_its_oxygens_on_Hf": 0.5}, "Pr": {"effective_coordination_number": 6.19, "oxygen_bond_angstrom": 2.433, "share_of_its_oxygens_on_Si": 0.5, "share_of_its_oxygens_on_Hf": 0.43}}, "Si_O_Si_bridges": 42, "oxygens_on_one_Si": 13, "O_O_bonds": 0}, "structure_from_the_learned_potentials": {"cell_angstrom": [10.5, 10.5, 30.0], "elements": "O Si Si O O Si Si O O Si O O O O O O Si Si O O O O O Si O O O O O Si O O Si Si Si O O O O O Si O Si O O Si O Si O O O O O O Si Si Si O Si O Si O O O O O Si Si Si O O O O O Hf O O O O O Hf O Hf O Hf O O O O Hf O O O O O Hf O Hf Hf O Hf O O Hf Hf O O O O Hf O O Hf O O Hf Hf O Hf Hf O Hf Hf O O O Hf O O O O Hf O Hf O O Hf Hf O O O O O O O O O Eu Pr O Pr O Eu O Eu Eu O Eu O O O O Eu O", "tags": "10001001011011011111001100001111101001110010110010011001110010110010011122221221212122121122222112222121121211221221121211111121211221122211111111111111111111111111", "positions_angstrom": [[0.864, 5.822, 9.944], [0.858, 0.258, 6.865], [0.683, 7.931, 6.517], [0.767, 7.976, 8.147], [0.097, 7.775, 13.964], [5.648, 7.048, 6.771], [1.409, 3.101, 6.93], [4.492, 5.212, 17.134], [6.904, 7.275, 5.719], [1.695, 7.612, 13.9], [9.369, 1.681, 10.681], [8.52, 2.298, 8.392], [7.87, 10.294, 14.661], [6.868, 9.889, 12.27], [2.857, 6.079, 8.236], [2.305, 8.552, 15.161], [0.717, 1.706, 14.132], [6.708, 0.26, 13.62], [1.043, 0.481, 15.273], [2.298, 8.728, 10.011], [10.346, 3.455, 6.671], [1.143, 9.414, 5.983], [7.068, 4.615, 12.101], [0.077, 0.796, 11.162], [4.306, 6.373, 6.115], [8.108, 4.556, 7.171], [7.948, 8.412, 7.804], [8.141, 2.042, 5.919], [0.206, 0.655, 12.836], [8.176, 2.796, 9.906], [9.353, 5.846, 11.799], [6.969, 7.306, 11.755], [5.192, 5.096, 15.668], [8.178, 8.204, 6.183], [6.269, 8.722, 11.315], [1.36, 10.481, 8.387], [1.685, 6.778, 5.989], [1.552, 1.49, 10.72], [6.519, 9.271, 9.822], [2.337, 8.408, 12.603], [8.206, 0.493, 6.473], [6.148, 6.028, 7.919], [7.754, 5.922, 11.312], [6.993, 0.261, 7.567], [0.843, 3.806, 11.42], [3.128, 8.118, 11.238], [1.627, 2.932, 8.517], [8.802, 3.104, 6.996], [10.477, 9.782, 10.451], [5.395, 8.51, 7.501], [6.852, 3.969, 9.422], [9.32, 4.04, 9.951], [3.252, 6.5, 10.908], [9.749, 0.4, 6.987], [2.838, 5.842, 6.642], [1.693, 2.988, 10.148], [6.359, 3.082, 12.153], [4.784, 3.22, 12.344], [6.639, 9.308, 8.236], [1.596, 1.596, 6.297], [10.289, 4.947, 10.828], [2.412, 4.269, 6.357], [4.652, 8.619, 11.485], [7.061, 2.21, 11.002], [9.667, 7.594, 5.993], [8.064, 9.692, 5.478], [2.485, 5.653, 9.748], [0.899, 9.18, 9.238], [7.376, 5.182, 8.488], [7.936, 6.188, 9.692], [2.118, 2.454, 13.84], [2.928, 4.112, 10.242], [4.572, 6.611, 22.711], [4.242, 8.36, 24.522], [3.093, 10.111, 24.096], [7.051, 4.861, 24.475], [8.422, 3.107, 18.664], [9.495, 8.364, 24.519], [7.094, 10.114, 22.516], [6.681, 4.435, 15.838], [0.43, 1.361, 22.989], [8.694, 6.741, 18.703], [5.686, 4.86, 22.997], [8.429, 4.866, 20.439], [3.096, 3.111, 24.093], [1.799, 4.866, 24.472], [3.018, 4.591, 19.988], [7.099, 6.605, 22.514], [9.934, 2.524, 14.597], [7.438, 10.113, 20.496], [4.57, 3.111, 22.703], [4.568, 10.114, 22.711], [9.821, 6.615, 22.706], [1.797, 1.361, 24.462], [9.494, 4.866, 24.522], [2.051, 10.252, 20.358], [3.703, 6.962, 19.551], [8.35, 6.611, 24.099], [5.684, 1.363, 23.0], [9.492, 1.357, 24.517], [8.348, 3.112, 24.104], [8.411, 1.468, 20.564], [1.844, 3.115, 22.509], [1.758, 3.094, 20.409], [4.759, 5.107, 19.096], [7.1, 3.112, 22.518], [2.98, 1.619, 19.952], [9.82, 3.115, 22.714], [0.594, 1.286, 20.787], [9.697, 1.534, 18.968], [9.814, 10.111, 22.701], [7.053, 8.361, 24.468], [9.759, 4.867, 18.853], [1.844, 10.108, 22.509], [1.848, 6.611, 22.509], [7.145, 3.137, 20.369], [7.413, 6.67, 20.433], [4.239, 1.366, 24.522], [5.026, 8.379, 18.759], [3.096, 6.61, 24.097], [0.694, 6.541, 18.79], [2.144, 9.982, 16.767], [1.936, 6.467, 20.34], [6.188, 6.587, 18.777], [0.629, 4.888, 20.87], [9.419, 8.611, 16.799], [0.435, 4.865, 22.995], [6.286, 1.526, 16.66], [1.801, 8.363, 24.466], [3.792, 9.719, 19.727], [0.98, 8.388, 20.68], [8.348, 10.11, 24.098], [7.05, 1.365, 24.477], [9.96, 8.337, 18.927], [6.045, 8.35, 20.804], [4.241, 4.857, 24.516], [0.434, 8.365, 22.991], [5.682, 8.362, 22.997], [5.635, 3.272, 18.991], [5.941, 1.343, 20.865], [5.917, 4.968, 20.888], [8.656, 8.321, 20.624], [6.271, 10.094, 18.841], [6.237, 8.457, 16.852], [1.071, 9.952, 18.507], [0.529, 3.16, 18.82], [9.281, 4.863, 16.916], [4.634, 8.409, 15.304], [4.534, 1.961, 15.127], [8.889, 10.099, 18.98], [7.783, 6.62, 16.506], [5.278, 10.315, 14.298], [9.92, 9.577, 14.723], [4.201, 4.214, 14.77], [2.954, 4.299, 12.923], [7.563, 10.272, 16.996], [6.69, 1.936, 13.491], [4.804, 1.254, 18.788], [9.282, 1.21, 17.046], [3.369, 0.967, 16.955], [3.673, 8.755, 17.265], [2.278, 6.13, 13.845], [8.367, 2.973, 16.11], [5.556, 6.539, 15.02]]}, "structure_after_r2SCAN": {"cell_angstrom": [10.5, 10.5, 30.0], "elements": "O Si Si O O Si Si O O Si O O O O O O Si Si O O O O O Si O O O O O Si O O Si Si Si O O O O O Si O Si O O Si O Si O O O O O O Si Si Si O Si O Si O O O O O Si Si Si O O O O O Hf O O O O O Hf O Hf O Hf O O O O Hf O O O O O Hf O Hf Hf O Hf O O Hf Hf O O O O Hf O O Hf O O Hf Hf O Hf Hf O Hf Hf O O O Hf O O O O Hf O Hf O O Hf Hf O O O O O O O O O Eu Pr O Pr O Eu O Eu Eu O Eu O O O O Eu O", "tags": "10001001011011011111001100001111101001110010110010011001110010110010011122221221212122121122222112222121121211221221121211111121211221122211111111111111111111111111", "positions_angstrom": [[0.859, 5.856, 9.949], [0.858, 0.258, 6.865], [0.683, 7.931, 6.517], [0.767, 7.976, 8.147], [0.032, 7.814, 13.631], [5.648, 7.048, 6.771], [1.409, 3.101, 6.93], [4.398, 5.687, 16.914], [6.904, 7.275, 5.719], [1.614, 7.738, 13.845], [9.401, 1.727, 10.628], [8.52, 2.298, 8.392], [7.9, 10.482, 14.496], [6.894, 9.979, 12.183], [2.857, 6.079, 8.236], [1.926, 8.835, 15.081], [0.713, 1.94, 13.992], [6.717, 0.411, 13.486], [0.926, 0.799, 15.197], [2.296, 8.724, 10.02], [10.346, 3.455, 6.671], [1.143, 9.414, 5.983], [7.036, 4.687, 12.047], [0.106, 0.841, 11.106], [4.306, 6.373, 6.115], [8.108, 4.556, 7.171], [7.948, 8.412, 7.804], [8.141, 2.042, 5.919], [0.226, 0.793, 12.774], [8.193, 2.81, 9.891], [9.356, 5.84, 11.793], [7.041, 7.377, 11.76], [5.204, 5.418, 15.522], [8.178, 8.204, 6.183], [6.31, 8.764, 11.299], [1.36, 10.481, 8.387], [1.685, 6.778, 5.989], [1.593, 1.502, 10.689], [6.534, 9.285, 9.806], [2.469, 8.516, 12.642], [8.206, 0.493, 6.473], [6.148, 6.028, 7.919], [7.771, 5.977, 11.297], [6.993, 0.261, 7.567], [0.834, 3.814, 11.377], [3.163, 8.158, 11.238], [1.627, 2.932, 8.517], [8.802, 3.104, 6.996], [10.485, 9.804, 10.45], [5.395, 8.51, 7.501], [6.852, 3.969, 9.422], [9.314, 4.078, 9.9], [3.211, 6.514, 10.955], [9.749, 0.4, 6.987], [2.838, 5.842, 6.642], [1.714, 3.004, 10.133], [6.346, 3.156, 12.065], [4.764, 3.259, 12.245], [6.639, 9.308, 8.236], [1.596, 1.596, 6.297], [10.28, 4.956, 10.8], [2.412, 4.269, 6.357], [4.7, 8.604, 11.449], [7.079, 2.23, 10.973], [9.667, 7.594, 5.993], [8.064, 9.692, 5.478], [2.474, 5.685, 9.742], [0.899, 9.18, 9.238], [7.376, 5.182, 8.488], [7.929, 6.209, 9.677], [2.166, 2.612, 13.723], [2.927, 4.151, 10.22], [4.512, 7.082, 22.465], [4.182, 8.832, 24.276], [3.033, 10.582, 23.85], [6.991, 5.332, 24.23], [8.407, 3.583, 18.472], [9.435, 8.835, 24.273], [7.033, 10.586, 22.27], [6.709, 4.883, 15.842], [0.37, 1.832, 22.743], [8.642, 7.17, 18.563], [5.626, 5.331, 22.751], [8.355, 5.321, 20.25], [3.036, 3.582, 23.847], [1.738, 5.338, 24.226], [2.936, 5.055, 19.722], [7.039, 7.076, 22.268], [9.993, 2.913, 14.294], [7.354, 10.57, 20.265], [4.509, 3.582, 22.457], [4.508, 10.585, 22.465], [9.76, 7.086, 22.46], [1.737, 1.832, 24.216], [9.434, 5.338, 24.276], [1.987, 10.735, 20.142], [3.666, 7.402, 19.37], [8.289, 7.082, 23.853], [5.624, 1.834, 22.755], [9.432, 1.828, 24.271], [8.288, 3.583, 23.858], [8.333, 1.919, 20.333], [1.784, 3.586, 22.264], [1.704, 3.562, 20.173], [4.692, 5.566, 18.876], [7.04, 3.583, 22.272], [2.892, 2.073, 19.725], [9.76, 3.586, 22.468], [0.524, 1.767, 20.577], [9.649, 1.98, 18.779], [9.754, 10.582, 22.455], [6.993, 8.832, 24.222], [9.721, 5.325, 18.675], [1.784, 10.579, 22.263], [1.788, 7.082, 22.263], [7.104, 3.604, 20.134], [7.332, 7.119, 20.22], [4.178, 1.837, 24.276], [4.932, 8.816, 18.527], [3.036, 7.081, 23.851], [0.646, 7.024, 18.591], [2.033, 10.331, 16.641], [1.886, 6.93, 20.112], [6.133, 7.03, 18.546], [0.571, 5.355, 20.635], [9.378, 8.947, 16.665], [0.375, 5.336, 22.749], [6.138, 1.908, 16.446], [1.741, 8.834, 24.22], [3.681, 10.166, 19.444], [0.908, 8.85, 20.476], [8.287, 10.582, 23.852], [6.99, 1.836, 24.231], [9.886, 8.776, 18.772], [5.958, 8.801, 20.58], [4.18, 5.328, 24.27], [0.374, 8.836, 22.745], [5.622, 8.834, 22.751], [5.613, 3.775, 18.765], [5.88, 1.81, 20.632], [5.838, 5.446, 20.662], [8.562, 8.781, 20.427], [6.188, 10.505, 18.632], [6.066, 8.852, 16.643], [0.961, 10.446, 18.348], [0.477, 3.608, 18.608], [9.323, 5.362, 16.74], [4.43, 8.617, 15.067], [4.472, 2.141, 14.821], [8.823, 10.545, 18.788], [7.65, 7.036, 16.425], [5.258, 10.505, 14.114], [9.974, 9.667, 14.533], [4.34, 4.421, 14.618], [2.978, 4.531, 12.822], [7.508, 10.683, 16.778], [6.704, 2.086, 13.401], [4.743, 1.734, 18.477], [9.251, 1.668, 16.869], [3.278, 1.29, 16.67], [3.507, 9.036, 17.07], [2.342, 6.331, 13.968], [8.477, 3.466, 15.864], [5.564, 6.828, 14.783]]}, "notes_on_the_results": {"known_limit": "Where our DFT code holds a lanthanide's 4f shell in the core, it uses pslibrary's PAW files with an added f projector. That projector was set by agreement with VASP, so a repeat in VASP isn't wholly independent. "}, "run_times": ["melt and quench of 2 cells with the learned potential PET-MAD, 64 runs (164 atoms): 2,054 to 5,279 s each on 4 vCPUs (AMD EPYC, Intel Xeon).", "r²SCAN relaxation in VASP, 128 runs (164 atoms): 1,186 to 5,922 s each on 16 vCPUs (AMD EPYC, Intel Xeon).", "HSE06 single point in VASP, 4 runs (164 atoms): 1,214 to 2,394 s each on 16 vCPUs (AMD EPYC)."]}